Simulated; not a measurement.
{"subject": "A step of wet etching: the Si–Br bond of Si(SiH₃)₃–Br, attacked in water by HF₂⁻, with 6 further water molecules", "context": "The cluster is a free molecule that stands for one site of silicon after a halogen's etch, with no lattice to hold it. The etchant is met in buffered and dilute HF. Clusters and etchants are crossed systematically, so this needn't be a workable etch, and one step's rate isn't a film's etch rate.", "cluster_smiles": "[SiH3][Si:1]([SiH3])([SiH3])[Br:2]", "etchant_smiles": "[F-:3].F", "numbered_atoms": "1 is the centre, 2 leaves it, and 3 or an atom like it attacks. Protons on N, O, S and halogens are free to move, so the names are of the starting forms.", "total_charge": -1, "method": {"search": "A learned potential (OrbMol-v2), with a correction for the solvent that we fitted to DFT, searched at random for the complexes, intermediates and saddles, with protons passing directly or by way of the other molecules. It kept only paths on which the named etchant breaks the named bond, though a water may bind the centre too, and which leave the cluster's other bonds whole. So an attack by another of the molecules, on another bond or on a capping group may be faster. Most of that search ran on a quicker network that we taught to copy the potential, which then refined the lowest. All structures are closed shells, so no path by way of radicals, or of the solid's own electrons and holes, was searched.", "structures_and_vibrations": "B3LYP-D4 in PySCF, in a C-PCM continuum of water with SMD's radii (but at least 2 Å for metals), then converged the lowest candidates, followed each saddle downhill to both its ends by relaxations in short steps, and gave the vibrations, by differences of its forces. Its basis is def2-SVP on H to F, and def2-TZVP on heavier atoms without the main groups' f functions, with diffuse functions on N, chalcogens and halogens. Every structure, vibration and energy here is from DFT or beyond. ", "energies": "Final energies are single points by PySCF, in the def2-TZVPD basis with density fitting, in SMD's continuum of water at 25 °C, with SMD18's radii for Br and I and at least 2 Å for each metal. Elements past Kr have def2's scalar-relativistic core potentials, and there is no other relativity, no spin–orbit coupling and no counterpoise correction. The second continuum is C-PCM, with 1.2 times the van der Waals radii (1.32 Å for H, and at least 2.4 Å for metals) and no surface tensions. The values in a vacuum are on the same structures. There most ions with two or more negative charges don't bind their last electrons, which only the basis holds in. CCSD(T) is a composite estimate of its basis limit in a vacuum, with ωB97M-V's solvation energy added: Hartree–Fock in quadruple zeta, MP2's correlation extrapolated from triple and quadruple zeta (both by PySCF), and Psi4's DLPNO-CCSD(T) less its local MP2 in triple zeta, with its normal cut-offs, but for a tight one on pairs and looser ones on triples. The bases are jun-cc-pV(n+d)Z for H, B to F and Al to Cl, cc-pwCVnZ for the d block, and aug-cc-pwCVnZ less its highest diffuse shell for the heavier p block, with core potentials from Cu on. The d block's outer cores and the heavier p block's d shells are correlated, and other cores are frozen. On 14 small reactions of ours, the local approximation was 0.014 eV (0.6% of their mean size) from canonical CCSD(T) on average, and at most 0.04 eV (3%), and bound every complex a little too weakly.", "charges_and_bond_orders": "Charges, Wiberg's bond orders (both in intrinsic atomic orbitals) and frontier levels are ωB97M-V's in SMD. Atoms are numbered by their lines in that point's own structure, and angles are in degrees.", "free_energies": "A free energy adds to each method's energy the zero-point and thermal terms of a rigid rotor and harmonic oscillator, with Grimme's free-rotor entropy for soft modes, at 1 mol/L. Each state is the lowest arrangement that was found for it, with no symmetry number or entropy of conformers, so values are for one bond. Changes of conformer and of hydrogen bonds, the moves of protons away from an intermediate's centre or within the reactants' and products' complexes, and a metal's uptake of water are all taken to be fast.", "barriers_and_rates": "The barrier is the largest rise in free energy along the path, from the separate reactants, their complex, or any intermediate that is reached before that rise's top. B3LYP-D4, with estimated thermal terms, judges which minima off the path are so reached. But where such a minimum seemed deep enough to raise the barrier, and its way in lay within about 30 kJ/mol of that top, ωB97M-V at 25 °C settles it for all methods. Every method's barrier is along the path that is lowest by ωB97M-V, which needn't be its own lowest. Rates are Eyring's, with no tunnelling or recrossing. The continuum is that of pure water at 25 °C at every temperature, which is a rough stand-in for a hot or concentrated bath, and its own entropy is counted in the energy. Bringing molecules together costs a gas's entropy here, so a barrier from the separate reactants probably grows too fast with temperature, by roughly 15 kJ/mol in 100 K, and these rates give no reliable activation energy."}, "known_errors": "These calculations missed their check against measurements, in every method. On 31 measured rates of molecules in water, ωB97M-V's barriers are 13 kJ/mol (17%) off on average, which is over a hundredfold in rate. It orders 49 of 53 clearly different pairs of molecules' rates rightly, but its differences are about as far off as the measured ones are large. Against 19 etch rates of Si, Ge and their compounds, each taken as one site's barrier, it's 27 kJ/mol (30%) off, and orders only 16 of 21 clear pairs rightly, so it doesn't predict selectivities. Its 22 activation energies are 30 kJ/mol (51%) too low on average. No molecule tested an oxidation, fluoride's attack on Si, or any bond of Si or Ge but Si–O, and nothing tested HfO₂, ZrO₂, a low-k film or any III–V compound but AlN. In our own tests, three new searches in place of the one, with an earlier and less thorough way of following them up, moved 102 barriers by 4 kJ/mol (6%) on average, 13 of them by over 10, and by at most 26. Converging and vibrating the structures again in a triple-zeta basis on every atom moved 21 smaller cases' barriers by 1.2 kJ/mol (1.4%) on average, and by at most 4. The forces leave out the grid's response. Adding it, on a finer grid, moved 34 structures' free energies by 0.3 kJ/mol on average (0.4% of a typical barrier), and by at most 3.", "separate_reactants": {"about": "The zero of every level is the cluster alone at 1 mol/L, and the etchant together with its waters at 1 mol/L, each in the continuum.", "cluster": {"centre": "Si2", "centre's_charge": 0.14, "centre's_neighbours": [{"atoms": "Si2–Br5", "group": "Br, which leaves", "length_ang": 2.303, "bond_order": 0.86, "charge": -0.32, "hydrogen_bonds_accepted": 0}, {"atoms": "Si2–Si1", "group": "SiH₃", "length_ang": 2.346, "bond_order": 0.97, "charge": 0.42, "angle_from_the_leaving_atom": 106}, {"atoms": "Si2–Si3", "group": "SiH₃", "length_ang": 2.346, "bond_order": 0.97, "charge": 0.42, "angle_from_the_leaving_atom": 106}, {"atoms": "Si2–Si4", "group": "SiH₃", "length_ang": 2.346, "bond_order": 0.97, "charge": 0.42, "angle_from_the_leaving_atom": 106}], "highest_filled_eV": -9.547, "lowest_empty_eV": 0.407}, "etchant_with_its_waters": {"molecules": "HF₂⁻ + 6 H₂O", "highest_filled_eV": -11.17}}, "mechanism": "associative: the centre takes a new group, and the bond breaks afterwards", "lowest_path_found": [{"point": "the reactants' complex", "molecules": "Si₄H₉Br + HF₂⁻ + 6 H₂O", "free_energy_at_25_C_kJ_per_mol": {"ωB97M-V": 17.9, "PBE0-D3(BJ)": 27.9, "r²SCAN-D4": 24.3, "LC-ωPBE-D3(BJ)": 25.4, "ωB97M-V in C-PCM": 22.2}, "energy_without_thermal_terms_by_ωB97M-V_kJ_per_mol": -38.2, "centre": "Si2", "centre's_charge": 0.18, "centre's_neighbours": [{"atoms": "Si2–Br5", "group": "Br, which leaves", "length_ang": 2.374, "bond_order": 0.74, "charge": -0.41, "hydrogen_bonds_accepted": 0}, {"atoms": "Si2–Si1", "group": "SiH₃", "length_ang": 2.345, "bond_order": 0.97, "charge": 0.43, "angle_from_the_leaving_atom": 103}, {"atoms": "Si2–Si3", "group": "SiH₃", "length_ang": 2.344, "bond_order": 0.97, "charge": 0.44, "angle_from_the_leaving_atom": 103}, {"atoms": "Si2–Si4", "group": "SiH₃", "length_ang": 2.342, "bond_order": 0.98, "charge": 0.43, "angle_from_the_leaving_atom": 98}]}, {"point": "saddle 1", "what": "Between the two ends of its descents, Si2–F6 forms.", "unstable_mode_per_cm": "65i", "that_mode_mostly_changes": ["Si2–F6"], "free_energy_at_25_C_kJ_per_mol": {"ωB97M-V": 20.9, "PBE0-D3(BJ)": 31.1, "r²SCAN-D4": 27.8, "LC-ωPBE-D3(BJ)": 29.0, "ωB97M-V in C-PCM": 24.4}, "energy_without_thermal_terms_by_ωB97M-V_kJ_per_mol": -37.9, "centre": "Si2", "centre's_charge": 0.19, "centre's_neighbours": [{"atoms": "Si2–Br5", "group": "Br, which leaves", "length_ang": 2.395, "bond_order": 0.71, "charge": -0.43, "hydrogen_bonds_accepted": 0}, {"atoms": "Si2–Si1", "group": "SiH₃", "length_ang": 2.342, "bond_order": 0.97, "charge": 0.44, "angle_from_the_leaving_atom": 102}, {"atoms": "Si2–Si3", "group": "SiH₃", "length_ang": 2.343, "bond_order": 0.98, "charge": 0.43, "angle_from_the_leaving_atom": 97}, {"atoms": "Si2–Si4", "group": "SiH₃", "length_ang": 2.343, "bond_order": 0.98, "charge": 0.43, "angle_from_the_leaving_atom": 99}, {"atoms": "Si2–F6", "group": "F", "length_ang": 2.412, "bond_order": 0.11, "charge": -0.59, "hydrogen_bonds_accepted": 3, "angle_from_the_leaving_atom": 176}]}, {"point": "intermediate 1", "what": "an adduct", "molecules": "Si₄H₉BrF⁻ + HF + 6 H₂O", "free_energy_at_25_C_kJ_per_mol": {"ωB97M-V": -13.4, "PBE0-D3(BJ)": -5.9, "r²SCAN-D4": -2.6, "LC-ωPBE-D3(BJ)": -7.1, "ωB97M-V in C-PCM": -21.7}, "energy_without_thermal_terms_by_ωB97M-V_kJ_per_mol": -69.8, "centre": "Si2", "centre's_charge": 0.42, "centre's_neighbours": [{"atoms": "Si2–Br5", "group": "Br, which leaves", "length_ang": 2.879, "bond_order": 0.27, "charge": -0.69, "hydrogen_bonds_accepted": 0}, {"atoms": "Si2–Si1", "group": "SiH₃", "length_ang": 2.34, "bond_order": 0.98, "charge": 0.4, "angle_from_the_leaving_atom": 80}, {"atoms": "Si2–Si3", "group": "SiH₃", "length_ang": 2.342, "bond_order": 0.98, "charge": 0.4, "angle_from_the_leaving_atom": 80}, {"atoms": "Si2–Si4", "group": "SiH₃", "length_ang": 2.341, "bond_order": 0.98, "charge": 0.4, "angle_from_the_leaving_atom": 80}, {"atoms": "Si2–F6", "group": "F", "length_ang": 1.746, "bond_order": 0.44, "charge": -0.59, "hydrogen_bonds_accepted": 2, "angle_from_the_leaving_atom": 180}]}, {"point": "held point 1", "what": "No clearly lower saddle was found for this part, in which Si2–Br5 breaks. So B3LYP-D4 held that bond at a series of lengths, and relaxed each structure from its neighbour, starting from an arrangement that the learned potential had searched for. All of that scan lies under a minimum with the bond whole, in another arrangement, so this is that minimum, with the bond held. Any barrier between the two arrangements isn't counted.", "scan's_lengths_ang": [2.89, 3.02], "scan's_B3LYP-D4_energies_above_a_minimum_with_the_bond_whole_kJ_per_mol": [-11.2, -14.1], "free_energy_at_25_C_kJ_per_mol": {"ωB97M-V": -13.0, "PBE0-D3(BJ)": -5.5, "r²SCAN-D4": -2.2, "LC-ωPBE-D3(BJ)": -6.7, "ωB97M-V in C-PCM": -21.3}, "energy_without_thermal_terms_by_ωB97M-V_kJ_per_mol": -69.8, "centre": "Si2", "centre's_charge": 0.42, "centre's_neighbours": [{"atoms": "Si2–Br5", "group": "Br, which leaves", "length_ang": 2.879, "bond_order": 0.27, "charge": -0.69, "hydrogen_bonds_accepted": 0}, {"atoms": "Si2–Si1", "group": "SiH₃", "length_ang": 2.34, "bond_order": 0.98, "charge": 0.4, "angle_from_the_leaving_atom": 80}, {"atoms": "Si2–Si3", "group": "SiH₃", "length_ang": 2.342, "bond_order": 0.98, "charge": 0.4, "angle_from_the_leaving_atom": 80}, {"atoms": "Si2–Si4", "group": "SiH₃", "length_ang": 2.341, "bond_order": 0.98, "charge": 0.4, "angle_from_the_leaving_atom": 80}, {"atoms": "Si2–F6", "group": "F", "length_ang": 1.746, "bond_order": 0.44, "charge": -0.59, "hydrogen_bonds_accepted": 2, "angle_from_the_leaving_atom": 180}]}, {"point": "the products' complex", "molecules": "Si₄H₉F + Br⁻ + HF + 6 H₂O", "free_energy_at_25_C_kJ_per_mol": {"ωB97M-V": -21.5, "PBE0-D3(BJ)": -6.1, "r²SCAN-D4": -1.9, "LC-ωPBE-D3(BJ)": -17.5, "ωB97M-V in C-PCM": -17.0}, "energy_without_thermal_terms_by_ωB97M-V_kJ_per_mol": -61.0, "centre": "Si2", "centre's_charge": 0.45, "centre's_neighbours": [{"atoms": "Si2–Br5", "group": "Br, which leaves", "length_ang": 3.079, "bond_order": 0.17, "charge": -0.65, "hydrogen_bonds_accepted": 2}, {"atoms": "Si2–Si1", "group": "SiH₃", "length_ang": 2.35, "bond_order": 0.97, "charge": 0.4}, {"atoms": "Si2–Si3", "group": "SiH₃", "length_ang": 2.347, "bond_order": 0.97, "charge": 0.4}, {"atoms": "Si2–Si4", "group": "SiH₃", "length_ang": 2.346, "bond_order": 0.97, "charge": 0.38}, {"atoms": "Si2–F6", "group": "F", "length_ang": 1.714, "bond_order": 0.49, "charge": -0.59, "hydrogen_bonds_accepted": 2}]}], "barrier": {"at_25_C_kJ_per_mol": {"ωB97M-V": 20.9, "PBE0-D3(BJ)": 31.1, "r²SCAN-D4": 27.8, "LC-ωPBE-D3(BJ)": 29.0, "ωB97M-V in C-PCM": 24.4}, "range_over_the_methods_kJ_per_mol": 10.2, "that_range_as_percent_of_ωB97M-V's_barrier": 49, "by_ωB97M-V_it_runs": "from the separate reactants to saddle 1", "its_parts_by_ωB97M-V_kJ_per_mol": {"energy_in_a_vacuum": -77.2, "the_continuum": 39.3, "zero_point_energy": 7.4, "thermal_enthalpy": 3.3, "minus_T_times_entropy": 48.2}, "the_same_rise_by_the_structures'_B3LYP-D4_kJ_per_mol": 34.9}, "rates": [{"celsius": 25, "barrier_by_ωB97M-V_kJ_per_mol": 20.9, "log10_of_the_rate_per_second_with_1_mol_per_L_of_etchant": {"ωB97M-V": 9.1, "PBE0-D3(BJ)": 7.3, "r²SCAN-D4": 7.9, "LC-ωPBE-D3(BJ)": 7.7, "ωB97M-V in C-PCM": 8.5}, "log10_of_the_dilute_rate_constant_from_the_separate_reactants_by_ωB97M-V_L_per_mol_s": 9.1}, {"celsius": 80, "barrier_by_ωB97M-V_kJ_per_mol": 30.6, "log10_of_the_rate_per_second_with_1_mol_per_L_of_etchant": {"ωB97M-V": 8.3, "PBE0-D3(BJ)": 6.8, "r²SCAN-D4": 7.3, "LC-ωPBE-D3(BJ)": 7.2, "ωB97M-V in C-PCM": 7.8}}], "net_reaction": {"about": "That bond's reaction with the neutral reagent, between separate molecules in the continuum with no explicit water, each at 1 mol/L but for water, which is pure. Against eight measured equilibria, ωB97M-V's net reactions are 28 kJ/mol (109%) too favourable for the four in which HF replaces a borate's OH, and 6 (47%) off on average for the rest. Against the NBS tables (Wagman et al., J. Phys. Chem. Ref. Data 11, Suppl. 2, 1982), ωB97M-V in SMD hydrates a lone HF 14 kJ/mol (43%) too weakly, and a water 4 kJ/mol (16%) too strongly, which by itself makes the side with HF too high.", "smiles": "F + [SiH3][Si]([SiH3])([SiH3])Br >> Br + F[Si]([SiH3])([SiH3])[SiH3]", "free_energy_at_25_C_kJ_per_mol": {"ωB97M-V": -4.9, "PBE0-D3(BJ)": 5.1, "r²SCAN-D4": -7.2, "LC-ωPBE-D3(BJ)": -0.6, "CCSD(T)": -0.7, "ωB97M-V in C-PCM": -8.6}, "energy_without_thermal_terms_by_ωB97M-V_kJ_per_mol": 3.7}, "other_saddles_or_held_points": {"about": "These are the structures' own B3LYP-D4 energies, with no thermal terms, above the reactants' complex. None is on the paths above.", "list": [{"between": ["the reactants' complex", "the products' complex"], "is_a_saddle": false, "energy_kJ_per_mol": 79.7, "changing_bonds_ang": ["Si–F 3.68"]}]}, "starts_in_the_search": 10393, "series": ["Si–Br, with H or SiH₃ on the centre, in which what changes is the number of SiH₃ groups on the centre", "Si(SiH₃)₃–Br with each etchant"], "structures_ang": {"the separate cluster": ["Si 1.921 -0.595 1.038", "Si -0.146 0.277 0.353", "Si -1.798 -1.371 0.111", "Si 0.032 1.670 -1.526", "Br -0.856 1.632 2.076", "H 1.742 -1.371 2.292", "H 2.877 0.517 1.278", "H 2.455 -1.486 -0.024", "H -1.923 -2.139 1.376", "H -3.098 -0.729 -0.208", "H -1.415 -2.291 -0.992", "H 0.496 0.867 -2.688", "H -1.294 2.265 -1.833", "H 1.008 2.754 -1.251"], "the reactants' complex": ["Si 3.269 -0.210 -0.454", "Si 2.025 0.397 -2.346", "Si 1.070 2.537 -2.287", "Si 0.750 -1.294 -3.347", "Br 3.690 0.597 -4.026", "F 0.338 0.263 -0.521", "F -1.969 0.523 -0.781", "O -2.817 -1.806 0.617", "O -2.428 1.763 1.756", "O -2.577 -0.651 3.149", "O -0.023 -2.215 0.664", "O 0.128 -0.934 3.151", "O 0.385 1.559 1.898", "H 2.769 -1.488 0.113", "H 4.703 -0.386 -0.802", "H 3.166 0.847 0.585", "H -0.392 2.459 -2.536", "H 1.671 3.415 -3.326", "H 1.298 3.161 -0.959", "H -0.476 -1.637 -2.585", "H 1.589 -2.515 -3.480", "H 0.356 -0.851 -4.712", "H -0.946 0.412 -0.694", "H -2.680 -1.014 0.063", "H -2.854 -1.451 1.534", "H -2.413 1.424 0.842", "H -2.590 0.963 2.305", "H -1.604 -0.797 3.293", "H -3.017 -0.863 3.985", "H 0.212 -1.390 0.190", "H -1.006 -2.220 0.629", "H 0.149 -1.487 2.334", "H 0.305 -0.026 2.808", "H -0.577 1.764 1.925", "H 0.497 1.152 1.013"], "saddle 1": ["Si 3.058 -0.479 1.606", "Si 1.285 0.702 2.580", "Si 0.841 2.832 1.711", "Si -0.506 -0.531 3.453", "Br 2.260 1.431 4.642", "F 0.391 -0.152 0.509", "F -0.047 -2.387 -0.060", "O -1.840 -1.236 -3.465", "O 0.808 -1.869 -2.778", "O -2.087 0.839 -0.158", "O -1.415 1.376 -2.824", "O -2.744 -1.775 -0.859", "O 1.179 0.767 -1.945", "H 4.276 -0.425 2.457", "H 3.391 0.103 0.281", "H 2.683 -1.905 1.423", "H 2.113 3.603 1.693", "H -0.114 3.532 2.611", "H 0.279 2.808 0.339", "H -0.988 0.103 4.708", "H -1.644 -0.635 2.506", "H -0.033 -1.903 3.777", "H 0.155 -1.422 0.210", "H -0.903 -1.517 -3.340", "H -2.262 -1.482 -2.608", "H 0.587 -2.261 -1.913", "H 1.035 -0.936 -2.551", "H -1.203 0.559 0.158", "H -1.918 1.168 -1.068", "H -1.636 0.475 -3.179", "H -1.756 2.017 -3.466", "H -2.630 -0.837 -0.570", "H -1.916 -2.197 -0.564", "H 0.967 0.521 -1.019", "H 0.331 1.114 -2.297"], "intermediate 1": ["Si 3.191 -1.382 1.702", "Si 1.241 -0.167 2.149", "Si 1.334 2.147 1.807", "Si -0.150 -0.934 3.868", "Br 2.821 0.604 4.428", "F 0.287 -0.637 0.764", "F -3.428 -1.309 -1.192", "O -2.068 -0.917 -3.569", "O 0.352 -2.240 -3.267", "O -2.335 0.130 0.377", "O -0.838 1.425 -3.015", "O -2.071 2.496 -0.838", "O 1.214 -0.054 -1.836", "H 4.364 -0.487 1.527", "H 3.030 -2.151 0.432", "H 3.486 -2.364 2.776", "H 2.731 2.618 1.624", "H 0.712 2.894 2.930", "H 0.583 2.514 0.569", "H 0.523 -1.963 4.701", "H -0.604 0.178 4.740", "H -1.373 -1.567 3.287", "H -2.947 -0.688 -0.507", "H -1.266 -1.486 -3.482", "H -2.590 -1.095 -2.759", "H 0.330 -3.016 -2.687", "H 0.738 -1.514 -2.714", "H -1.419 -0.179 0.531", "H -2.242 1.036 -0.039", "H -0.688 1.940 -3.822", "H -1.345 0.613 -3.294", "H -1.615 2.196 -1.665", "H -1.404 3.014 -0.361", "H 0.890 -0.220 -0.932", "H 0.557 0.565 -2.230"], "held point 1": ["Si 3.191 -1.382 1.702", "Si 1.241 -0.167 2.149", "Si 1.334 2.147 1.807", "Si -0.150 -0.934 3.868", "Br 2.821 0.604 4.428", "F 0.287 -0.637 0.764", "F -3.428 -1.309 -1.192", "O -2.068 -0.917 -3.569", "O 0.352 -2.240 -3.267", "O -2.335 0.130 0.377", "O -0.838 1.425 -3.015", "O -2.071 2.496 -0.838", "O 1.214 -0.054 -1.836", "H 4.364 -0.487 1.527", "H 3.030 -2.151 0.432", "H 3.486 -2.364 2.776", "H 2.731 2.618 1.624", "H 0.712 2.894 2.930", "H 0.583 2.514 0.569", "H 0.523 -1.963 4.701", "H -0.604 0.178 4.740", "H -1.373 -1.567 3.287", "H -2.947 -0.688 -0.507", "H -1.266 -1.486 -3.482", "H -2.590 -1.095 -2.759", "H 0.330 -3.016 -2.687", "H 0.738 -1.514 -2.714", "H -1.419 -0.179 0.531", "H -2.242 1.036 -0.039", "H -0.688 1.940 -3.822", "H -1.345 0.613 -3.294", "H -1.615 2.196 -1.665", "H -1.404 3.014 -0.361", "H 0.890 -0.220 -0.932", "H 0.557 0.565 -2.230"], "the products' complex": ["Si -2.536 2.713 -0.600", "Si -0.691 1.561 0.287", "Si 1.330 1.930 -0.850", "Si -1.192 -0.592 1.075", "Br -1.162 0.032 -2.344", "F -0.408 2.400 1.754", "F 0.232 -4.243 -0.368", "O -1.463 -3.235 -1.811", "O -2.622 2.658 3.534", "O 1.612 1.006 3.340", "O 1.756 -1.501 -2.975", "O 2.950 -0.556 1.473", "O 2.413 -2.446 -0.443", "H -2.222 3.331 -1.914", "H -2.918 3.811 0.335", "H -3.715 1.823 -0.751", "H 2.228 2.732 0.031", "H 2.040 0.681 -1.202", "H 1.092 2.721 -2.085", "H -2.543 -1.020 0.632", "H -1.195 -0.569 2.565", "H -0.193 -1.592 0.638", "H -1.359 -2.265 -1.956", "H -1.443 -3.632 -2.698", "H -0.453 -3.816 -0.966", "H -3.278 3.096 2.972", "H -1.827 2.604 2.973", "H 0.953 1.561 2.890", "H 2.003 0.450 2.629", "H 0.911 -1.020 -2.838", "H 1.518 -2.259 -3.530", "H 3.600 0.012 1.034", "H 2.688 -1.216 0.783", "H 2.210 -2.083 -1.337", "H 1.686 -3.076 -0.278"]}, "run_times": ["search by a learned potential (OrbMol-v2) plus a model of solvation (35 atoms): 926 s on 32 vCPUs (Intel Xeon).", "convergence of saddles, with the descents to their ends, by B3LYP-D4 in C-PCM water, in PySCF, 3 runs (35 atoms): 734 to 1,301 s each on 16 vCPUs (AMD EPYC, Intel Xeon).", "relaxation of the lowest candidates by B3LYP-D4 in C-PCM water, in PySCF, 5 runs (35 atoms): 129 to 962 s each on 16 vCPUs (AMD EPYC, Intel Xeon).", "vibrations by B3LYP-D4 in C-PCM water, in PySCF, 6 runs (35 atoms): 1,541 to 2,866 s each on 32 vCPUs (AMD EPYC, Intel Xeon).", "def2-TZVPD single points in PySCF, in four functionals in SMD water, and in ωB97M-V also in C-PCM and a vacuum, 7 runs (35 atoms): 981 to 1,527 s each on 8 vCPUs (AMD EPYC, Intel Xeon).", "search by a learned potential (OrbMol-v2) plus a model of solvation, 5 runs (14 to 35 atoms): 19 to 1,103 s each on 16 vCPUs (AMD EPYC, Intel Xeon).", "relaxed scan of a bond by B3LYP-D4 in C-PCM water, in PySCF (35 atoms): 213 s on 16 vCPUs (Intel Xeon).", "relaxation of the lowest candidates by B3LYP-D4 in C-PCM water, in PySCF (14 atoms): 30 s on 8 vCPUs (Intel Xeon).", "vibrations by B3LYP-D4 in C-PCM water, in PySCF, 4 runs (14 to 21 atoms): 146 to 367 s each on 16 vCPUs (AMD EPYC, Intel Xeon).", "relaxation of the lowest candidates by B3LYP-D4 in C-PCM water, in PySCF, 5 runs (2 to 21 atoms): 12 to 281 s each on 4 vCPUs (AMD EPYC).", "def2-TZVPD single points in PySCF, in four functionals in SMD water, and in ωB97M-V also in C-PCM and a vacuum, 6 runs (2 to 21 atoms): 11 to 374 s each on 4 vCPUs (AMD EPYC, Intel Xeon).", "search by a learned potential (OrbMol-v2) plus a model of solvation, 2 runs (2 atoms): 11 to 18 s each on 4 vCPUs (AMD EPYC).", "vibrations by B3LYP-D4 in C-PCM water, in PySCF, 2 runs (2 atoms): 7 s each on 4 vCPUs (AMD EPYC)."]}